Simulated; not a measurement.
{"step": "Rh(acac)* → Rh(CH3C(O)CC(CH3)O)* + H*", "abbreviations": {"acac": "acetylacetonate, C5H7O2"}, "face": "RhAl(110)", "about": "Part of a network of reactions for the thermal atomic layer deposition of RhAl on itself. The slab was cut from the crystal at rev-vdW-DF2's lattice (a = 2.990 Å), and is 6.4 Å thick, with its lowest 50% of atoms held and Al and Rh outermost. In rev-vdW-DF2 it had the lowest surface energy of 8 endings of 5 low-index faces that aren't polar, each in its smallest cell, at chemical potentials midway between those of the film's equilibria with its two neighbouring solids. In rev-vdW-DF2's tests of this slab with Cl, CO and an adatom, a finer k-mesh than the energies' moved an energy of adsorption by up to 0.04 eV (2.3%), a wider cell (where the site was the same) by 0.009 eV (0.5%), and more held layers by 0.06 eV (3.7%), where the percentages are of those energies' mean size.", "method": "Plane-wave PAW DFT in our DFT code. rev-vdW-DF2 made the structures and vibrations, from starts that learned potentials proposed, and r²SCAN+rVV10, optB88-vdW and RPBE are single points on those structures. optB88-vdW is close kin to rev-vdW-DF2, so their agreement shows little, and RPBE has no dispersion, so it binds large fragments too weakly. A star marks what is adsorbed. Each fragment is alone in its cell on a clean face, where a film that grows is crowded and rough. Energies are electronic, with no zero-point energy unless they say so. The slab is Al32Rh32, with its lowest 32 atoms held, in a cell of 1.01 nm² by 25 Å, with a dipole correction. Its k-mesh is 2×2 shifted for structures and 3×3 for energies, which are extrapolated from a Gaussian smearing of 0.2 eV. Each energy had a search for lower electronic states. rev-vdW-DF2's also tested for a magnet, and the other methods have spin only where it found one. Wavenumbers are with the slab held still, so by the reduced mass the stretch of a bond to one of its atoms is too low, by up to about half where that atom is much the lighter. Reactants and products are each at their lowest found, and apart, from runs that aren't among those timed here. Atoms count as bonded within 1.22 times the sum of their covalent radii plus 0.1 Å, and hollows of different stacking aren't told apart.", "search": "The learned potential PET-MAD began 18 scans and 40 guesses with the bonds half made, and refined the lowest, which it also tried at 24 other places. Another learned potential climbed from 32 copies of the lowest tops. DFT tried 4 of the lowest paths, and a lower one may exist. Moves between sites and conformers are taken to be faster than the step. One calculator jumped between all these structures, which is the likely cause of any warning on its trajectory's energy.", "known_errors": ["Against 15 barriers of small molecules on Ru, Rh, Ir and NiAl, derived from measurements (three are those of functionals that match molecular beams, one of them RPBE), the mean absolute error was 0.41 eV (46% of the mean size) in rev-vdW-DF2, 0.50 (55%) in r²SCAN+rVV10, 0.35 (39%) in optB88-vdW and 0.16 (18%) in RPBE. On average rev-vdW-DF2 put the 7 from the gas 0.56 eV (77%) too low, the 5 splittings on the surface 0.29 eV (31%) too low and the 3 recombinations 0.28 eV (22%) too high. In rev-vdW-DF2, 29 differences between them of over 0.2 eV (0.87 on average) were 58% off, and 86% had the right sign. So rev-vdW-DF2 missed our pass mark (0.2 eV and 25%, with differences under 50% off and 85% right in sign). RPBE met it. Trends between faces are barely tested. No measured case had a halogen, a precursor or a large ligand, or was on Mo or a silicide.", "In all 26 whole reactions that were checked against tabulated enthalpies (of metal halides, carbonyls and RuO₄), all four methods put the way from the gaseous precursor to the film too far uphill, by a mean 1.6 to 1.9 eV a molecule (47% to 57% of the mean size). Their spread doesn't show this error, and how it's shared among the steps is unknown.", "A random 162 steps were searched again on PET-MAD alone, about three times as hard and from another seed. In rev-vdW-DF2 its top was over 0.1 eV lower (about 14% of a typical barrier) in 24, and that much higher in 11. Only 10 of the lower ones were converged saddles that lead to the products, and those were at most 0.5 eV lower.", "As a test of the program alone, VASP made r²SCAN+rVV10 single points on the same structures for 1099 steps of smaller fragments without spin. Its barriers differed from our DFT code's by a mean 0.004 eV (0.6% of their mean size), and by at most 0.03."], "outcome": "The top is a saddle that was converged on DFT's forces, with a negative curvature along its mode. DFT relaxations from its two sides gave the structures before and after it. Those could stop at 0.05 eV/Å, so either may be a shelf and no true minimum.", "top_above_the_reactants_eV": {"rev-vdW-DF2": 0.67, "r²SCAN+rVV10": 0.75, "optB88-vdW": 0.8, "RPBE": 0.62, "range": "0.18 eV, 25% of their mean size (0.13 eV without RPBE)"}, "reaction_energy_eV": {"rev-vdW-DF2": 0.01, "r²SCAN+rVV10": 0.05, "optB88-vdW": 0.12, "RPBE": -0.03, "range": "0.15 eV, of values near zero (0.11 eV without RPBE)", "signs": "too near zero to tell"}, "rates": {"about": "By transition-state theory, at kT/h over the highest in free energy of the top and the two sides, with no tunnelling, diffusion or count of equivalent paths. Where two fragments meet, a constant is per site, and is to be multiplied by both coverages. The adsorbate's atoms vibrate harmonically on a rigid slab, with imaginary modes and those under 50 cm⁻¹ raised to that, which understates the entropy of what is loosely bound.", "°C": [200, 300, 400], "forward": {"rev-vdW-DF2_zero_point_change_to_the_top_eV": -0.17, "rev-vdW-DF2_prefactor_over_the_top_at_300_°C_per_s": "5.1e+12", "log10_rate_constant_per_s": {"rev-vdW-DF2": [7.3, 8.3, 9.0], "r²SCAN+rVV10": [6.5, 7.6, 8.4], "optB88-vdW": [6.0, 7.2, 8.1], "RPBE": [7.8, 8.7, 9.4], "range": [1.8, 1.5, 1.3], "range_without_RPBE": [1.3, 1.1, 0.9]}}, "backward": {"rev-vdW-DF2_zero_point_change_to_the_top_eV": -0.01, "rev-vdW-DF2_prefactor_over_the_top_at_300_°C_per_s": "1.3e+13", "log10_rate_constant_per_s": {"rev-vdW-DF2": [6.1, 7.4, 8.3], "r²SCAN+rVV10": [5.7, 7.1, 8.0], "optB88-vdW": [5.9, 7.2, 8.2], "RPBE": [6.2, 7.5, 8.4], "range": [0.5, 0.4, 0.4], "range_without_RPBE": [0.4, 0.3, 0.3]}}}, "in_rev-vdW-DF2": {"apart": {"Rh(acac)*": "Rh to 2 Al and 2 Rh; O to 1 Al; O to 1 Al and 1 Rh", "Rh(CH3C(O)CC(CH3)O)*": "Rh to 2 Al and 1 Rh; O to 1 Al (×2); C to 1 Rh", "H*": "H to 1 Al and 2 Rh"}, "along_the_path": {"before": {"eV_against_the_top_on_the_structures_mesh": -0.39, "parting_C8–H9_Å": 1.13, "bonded": "Rh to 2 Al and 1 Rh; O to 1 Al (×2); H to 1 Rh"}, "top": {"eV_against_the_top_on_the_structures_mesh": 0.0, "parting_C8–H9_Å": 1.61, "bonded": "Rh to 2 Al and 1 Rh; O to 1 Al (×2); C to 1 Rh; H to 1 Rh"}, "after": {"eV_against_the_top_on_the_structures_mesh": -0.48, "parting_C8–H9_Å": 2.57, "bonded": "Rh to 2 Al and 1 Rh; O to 1 Al (×2); C to 1 Rh; H to 2 Rh"}}, "at_the_top": {"bonds_to_the_slab_Å": {"Rh1–Al(s)": [2.3, 2.64], "Rh1–Rh(s)": [2.66], "O7–Al(s)": [1.87], "C8–Rh(s)": [2.17], "H9–Rh(s)": [1.64], "O15–Al(s)": [1.87]}, "own_bonds_Å": {"Rh1–C2": 2.4, "Rh1–H3": 1.91, "C2–H3": 1.17, "Rh1–C6": 2.21, "C2–C6": 1.51, "C6–O7": 1.33, "Rh1–C8": 2.24, "C6–C8": 1.46, "C8–C10": 1.43, "C10–C11": 1.51, "C10–O15": 1.3}, "bader_charge_e": -1.91, "bader_charges_e": {"Rh1": -0.61, "C2": -0.03, "C6": 0.61, "O7": -1.29, "C8": -0.21, "C10": 0.72, "C11": 0.02, "O15": -1.3}, "work_function_eV": {"clean": 5.05, "with_it": 3.96}, "d_band_centre_of_the_bonded_atoms_when_clean_eV": -1.61, "largest_move_of_a_slab_atom_Å": 0.39, "wavenumbers_cm-1": "824i 52 78 96 103 121 151 163 191 219 244 281 285 301 329 376 426 470 528 555 610 613 792 919 970 992 995 1017 1207 1224 1289 1336 1342 1361 1387 1436 1439 1498 1769 2242 2951 2997 3020 3052 3073", "structure_Å": "Rh1 0.00 0.00 1.73; C2 -0.12 -1.62 3.50; H3 0.78 -0.94 3.20; H4 -0.50 -1.21 4.44; H5 0.36 -2.59 3.66; C6 -1.14 -1.77 2.40; O7 -1.15 -2.97 1.83; C8 -2.09 -0.76 1.98; H9 -3.40 -1.47 1.36; C10 -2.59 0.34 2.75; C11 -2.45 0.48 4.25; H12 -2.36 -0.49 4.75; H13 -1.59 1.10 4.52; H14 -3.35 0.98 4.62; O15 -3.35 1.24 2.22; Al(s) 1.55 1.41 0.12; Al(s) -0.09 -1.09 -0.29; Rh(s) -1.05 1.46 -0.23; Al(s) -1.86 -3.44 0.16; Rh(s) -2.79 -0.95 -0.06; Al(s) -3.66 1.46 0.38"}}, "run_times": ["a search for a fragment's poses with the learned potential PET-MAD (79 atoms): 787 s on 16 vCPUs (Intel Xeon).", "a search for a step's saddles with the learned potential PET-MAD (79 atoms): 464 s on 16 vCPUs (Intel Xeon).", "rev-vdW-DF2 search for a saddle and its ends in our DFT code, with the learned potential PET-MAD choosing the steps, 2 runs (79 atoms): 423 to 1,104 s each on 16 vCPUs (AMD EPYC, Intel Xeon).", "rev-vdW-DF2 relaxation of a slab in our DFT code (64 atoms): 21 s on 16 vCPUs (AMD EPYC).", "rev-vdW-DF2 single point on a slab in our DFT code, with a search for lower electronic states, 3 runs (64 to 79 atoms): 12 to 198 s each on 16 vCPUs (AMD EPYC).", "r²SCAN+rVV10 single point on a slab in our DFT code, with a search for lower electronic states, 2 runs (64 to 79 atoms): 72 to 218 s each on 16 vCPUs (AMD EPYC, Intel Xeon).", "optB88-vdW single point on a slab in our DFT code, with a search for lower electronic states, 2 runs (64 to 79 atoms): 21 to 98 s each on 16 vCPUs (AMD EPYC, Intel Xeon).", "RPBE single point on a slab in our DFT code, with a search for lower electronic states, 2 runs (64 to 79 atoms): 18 to 58 s each on 16 vCPUs (AMD EPYC, Intel Xeon).", "searches for saddles and their ends with a learned potential, and not DFT (79 atoms): 7 s on one shared H100.", "rev-vdW-DF2 force constants of an adsorbate by finite differences in our DFT code, 3 runs (79 atoms): 280 to 373 s each on 16 vCPUs (AMD EPYC)."]}